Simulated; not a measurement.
{"formula": "CaMg5S6", "space_group": "C2/m", "property": "infrared spectrum", "method": {"name": "r²SCAN, from the harmonic vibrations at Γ and the Born charges", "program": "dft", "known_error": "In our tests of r²SCAN on 200 measured infrared and Raman lines of 41 crystals, half of the frequencies were within 1.6% and nine in ten within 7%, soft ones worst, but no intensity was compared with a measurement."}, "notes": ["By symmetry, the optical modes are 7Ag + 8Bg, seen in Raman spectra alone; and 7Au + 11Bu, seen in infrared spectra alone.", "Only a few kinds of bond are examined in naming a mode's motion, so it may also stretch others.", "The lines are at their harmonic, transverse frequencies. Stability away from Γ wasn't calculated. Intensities are areas, averaged over directions and for a mole of the formula as it's written. A relative one has the largest as 100, and is null where symmetry forbids the line. Brackets give the direction of the field that is absorbed. Only the main shares of the kinetic energy are given.", "The remaining notes are on the crystal's structure and ground state.", "The gap in r²SCAN is typically 20 to 30% too narrow, by our tests."], "caution": "Some of these results are doubtful; see the notes after them.", "structure": {"cell": {"a": 6.482, "b": 11.235, "c": 6.477, "beta": 109.46}, "sites": [["Ca", "2a", 0, 0, 0], ["Mg", "2d", 0, 0.5, 0.5], ["Mg", "4g", 0, 0.3324, 0], ["Mg", "4h", 0, 0.1666, 0.5], ["S", "4i", 0.2592, 0, 0.7395], ["S", "8j", 0.2408, 0.3267, 0.7446]], "relaxed_in": "r²SCAN", "starting_structure": "a calculated one from the Alexandria database"}, "values": {"infrared_active_lines": 18, "strongest_line_cm-1": 210, "its_intensity_km_per_mol": 1452, "total_intensity_km_per_mol": 6593, "highest_polar_longitudinal_frequency_cm-1": 406, "lines": [{"frequency_cm-1": 158, "symmetry": "Bg", "relative_intensity": null, "raman_active": true, "kinetic_energy": "S 62%, Mg 38%"}, {"frequency_cm-1": 158, "symmetry": "Bu (⊥ b)", "relative_intensity": 10, "raman_active": false, "kinetic_energy": "S 53%, Ca 37%"}, {"frequency_cm-1": 166, "symmetry": "Au (∥ b)", "relative_intensity": 0, "raman_active": false, "kinetic_energy": "Mg 42%, Ca 31%, S 27%"}, {"frequency_cm-1": 170, "symmetry": "Ag", "relative_intensity": null, "raman_active": true, "kinetic_energy": "S 100%"}, {"frequency_cm-1": 172, "symmetry": "Bu (⊥ b)", "relative_intensity": 8, "raman_active": false, "kinetic_energy": "Mg 85%"}, {"frequency_cm-1": 173, "symmetry": "Bu (⊥ b)", "relative_intensity": 4, "raman_active": false, "kinetic_energy": "Mg 38%, Ca 37%, S 25%"}, {"frequency_cm-1": 175, "symmetry": "Bg", "relative_intensity": null, "raman_active": true, "kinetic_energy": "Mg 72%, S 28%"}, {"frequency_cm-1": 178, "symmetry": "Bg", "relative_intensity": null, "raman_active": true, "kinetic_energy": "Mg 71%, S 29%"}, {"frequency_cm-1": 183, "symmetry": "Bg", "relative_intensity": null, "raman_active": true, "kinetic_energy": "Mg 76%, S 24%"}, {"frequency_cm-1": 185, "symmetry": "Ag", "relative_intensity": null, "raman_active": true, "kinetic_energy": "Mg 82%, S 18%"}, {"frequency_cm-1": 189, "symmetry": "Au (∥ b)", "relative_intensity": 0, "raman_active": false, "kinetic_energy": "Mg 90%"}, {"frequency_cm-1": 192, "symmetry": "Bu (⊥ b)", "relative_intensity": 14, "raman_active": false, "kinetic_energy": "Mg 49%, S 42%"}, {"frequency_cm-1": 194, "symmetry": "Au (∥ b)", "relative_intensity": 55, "raman_active": false, "kinetic_energy": "S 60%, Mg 39%", "motion": "stretches Mg–S"}, {"frequency_cm-1": 200, "symmetry": "Bu (⊥ b)", "relative_intensity": 10, "raman_active": false, "kinetic_energy": "Mg 75%, S 23%"}, {"frequency_cm-1": 210, "symmetry": "Bu (⊥ b)", "relative_intensity": 100, "raman_active": false, "kinetic_energy": "Mg 49%, S 40%", "motion": "stretches Mg–S"}, {"frequency_cm-1": 213, "symmetry": "Bu (⊥ b)", "relative_intensity": 84, "raman_active": false, "kinetic_energy": "S 63%, Mg 36%", "motion": "stretches Mg–S"}, {"frequency_cm-1": 223, "symmetry": "Au (∥ b)", "relative_intensity": 56, "raman_active": false, "kinetic_energy": "S 75%"}, {"frequency_cm-1": 228, "symmetry": "Bg", "relative_intensity": null, "raman_active": true, "kinetic_energy": "S 82%, Mg 18%", "motion": "stretches Mg–S"}, {"frequency_cm-1": 238, "symmetry": "Ag", "relative_intensity": null, "raman_active": true, "kinetic_energy": "S 88%", "motion": "stretches Mg–S"}, {"frequency_cm-1": 246, "symmetry": "Bg", "relative_intensity": null, "raman_active": true, "kinetic_energy": "Mg 58%, S 42%"}, {"frequency_cm-1": 251, "symmetry": "Au (∥ b)", "relative_intensity": 18, "raman_active": false, "kinetic_energy": "Mg 72%, Ca 21%"}, {"frequency_cm-1": 255, "symmetry": "Ag", "relative_intensity": null, "raman_active": true, "kinetic_energy": "Mg 68%, S 32%"}, {"frequency_cm-1": 258, "symmetry": "Bu (⊥ b)", "relative_intensity": 9, "raman_active": false, "kinetic_energy": "Mg 59%, Ca 23%, S 18%"}, {"frequency_cm-1": 268, "symmetry": "Au (∥ b)", "relative_intensity": 1, "raman_active": false, "kinetic_energy": "S 94%"}, {"frequency_cm-1": 269, "symmetry": "Bg", "relative_intensity": null, "raman_active": true, "kinetic_energy": "S 68%, Mg 32%", "motion": "stretches Mg–S"}, {"frequency_cm-1": 271, "symmetry": "Ag", "relative_intensity": null, "raman_active": true, "kinetic_energy": "S 93%"}, {"frequency_cm-1": 281, "symmetry": "Bg", "relative_intensity": null, "raman_active": true, "kinetic_energy": "S 64%, Mg 36%", "motion": "stretches Mg–S"}, {"frequency_cm-1": 285, "symmetry": "Ag", "relative_intensity": null, "raman_active": true, "kinetic_energy": "S 80%, Mg 20%"}, {"frequency_cm-1": 296, "symmetry": "Bu (⊥ b)", "relative_intensity": 35, "raman_active": false, "kinetic_energy": "S 60%, Ca 26%"}, {"frequency_cm-1": 313, "symmetry": "Au (∥ b)", "relative_intensity": 20, "raman_active": false, "kinetic_energy": "S 76%, Ca 18%"}, {"frequency_cm-1": 316, "symmetry": "Ag", "relative_intensity": null, "raman_active": true, "kinetic_energy": "S 89%"}, {"frequency_cm-1": 320, "symmetry": "Bu (⊥ b)", "relative_intensity": 27, "raman_active": false, "kinetic_energy": "S 59%, Mg 28%", "motion": "stretches Mg–S"}, {"frequency_cm-1": 350, "symmetry": "Bu (⊥ b)", "relative_intensity": 2, "raman_active": false, "kinetic_energy": "Mg 88%"}]}, "ground_state": {"method": "r²SCAN", "program": "dft", "energy_above_hull_meV_per_atom": 22, "magnetic_order": "none"}, "notes_on_the_results": {"notes": ["The second strongest line, at 213 cm⁻¹, is 84% as strong as the strongest, so a small error could make them change places.", "The Born charges, as means over directions and each element's atoms, are 2.33 for Ca, 2.32 for Mg and −2.32 for S."]}, "run_times": {"this_property": ["r²SCAN DFPT Γ-point phonons, permittivity and Born charges with their ground state (12 atoms, 36 k-points, further k-points of its own for the field's response): 29 s on 16 vCPUs (AMD EPYC)."]}}